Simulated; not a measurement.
{"series": "Guests put into the same voids of amorphous W₄N, in which only the guest changes", "guest": "Ge", "host": "amorphous W₄N", "what": "One extra Ge atom, put in turn into each cell's roomiest void and the roomiest that lies 4.5 Å or more from that, and the lowest way that was found out of the place in which it comes to rest. That can be the site of a host atom, which it has pushed away. These are single hops, often uphill or with neighbours moving too, and not a path across the film.", "method": "Plane-wave PAW DFT in our DFT code, in neutral cells at the host's own lattice, with a Gaussian smearing of 0.1 eV and no vibrational terms. r²SCAN relaxed the atoms to about 0.025 eV/Å, and ran climbing-image elastic bands to 0.06, at the one k-point (¼, ¼, ¼) and without the program's default test that a top has only one unstable direction. Its energies are single points with a search for lower electronic states, on a shifted 2×2×2 mesh, with a smooth cutoff centred on 510 eV, and are extrapolated to no smearing. PBEsol and RPBE have the same structures, scaled to the host's volume in that functional, with no relaxation or search of their own, so a very low barrier can come out negative. They start from r²SCAN's state, or for a foreign guest from V to Ni afresh, with a moment on it.", "search": "The learned potential PET-MAD-S 1.6 let the guest fall, up to six times, to any lower state that it found within 2 Å or behind a barrier under 0.3 eV. It then pulled it in up to 16 directions until it rested in a well 2 Å or more away, and relaxed up to six of those paths. r²SCAN ran up to four of the lowest. From r²SCAN's start, another learned potential then made bands to up to 32 points around the guest, and r²SCAN ran up to three of the lowest. Where r²SCAN met a lower start, both searches proposed again from there, for up to six rounds in all. r²SCAN's lowest band from the last start that moves the guest 1.8 Å or more is given, with any that ends in a well preferred. In 1 of the voids a like guest's result pointed to a much lower path or site, so its path, or its whole structure with this guest in its place, was tried too, with more rounds from any lower start. ", "definitions": "The solution energy is the cell's with the guest, less the host's and that of an atom of the guest's element. Where the host relaxed to a lower state once the guest was taken out, that state is the reference (host_settled_by_eV). The barrier is the path's top over its start, and the top over the element is the sum of those two. Any settling of the glass along the path counts in its top and end. Where the guest's resting place includes the chief moves of a still lower state, which the same cell reached once a guest was taken out in another run, that one is the reference (host_settled_in_another_run_by_eV). An element's reference is its crystal, relaxed in each functional: diamond-type Ge. A rate is (kT/h) exp(−barrier/kT), with that prefactor assumed, for a guest that is already at the start. It ignores the hop back, and so is no rate of diffusion. Neighbours lie within 0.45 Å of the sum of the two covalent radii. Charges and volumes are Bader's, and are null where the program warned of unstable basins at or beside the guest, and for Be, whose charges proved erratic. Moments are Hirshfeld's, and in a host that is otherwise no magnet a small one on the cell alone may be an artefact. atoms_near lists those within 3.6 Å of the guest, by their x, y and z from it in Å. band is at the one k-point, and gives each image's distance of the guest from its start in Å, and its energy in eV. Of the other bands, an unfinished one was usually stopped as too high, so its top is no saddle, and one to no well ends under 0.05 eV below its top. band's_warnings are the program's own codes. estimated_change_at_a_relaxed_volume_eV comes from the pressures and the bulk modulus, and isn't included in any value.", "lab_check": "This missed its check. It rests on three loose measurements of Cu's activation energy, with a mark of 25% on average. The last probably includes the energy of solution, and our mean top over the element is 58% under it. We found no value that we could use for amorphous Ta–N, Ta–Si–N, Ti–Si–N, W–N or a carbide. In 32 scored cases in metallic glasses the same barrier was on average 53% off, and too low in all. So these single hops' barriers and rates shouldn't be taken for those of long-range diffusion. No solution energy was checked.", "known_errors": "Sites differ, so in nitrides and carbides a case's mean solution energy has a standard error of about 0.24 eV (34% of its typical size), and its mean barrier one of 0.23 eV (18%). In other hosts those are 0.16 eV (26%) and 0.18 eV (16%). A missed path leaves a barrier too high, and a missed site leaves a solution energy too high and usually its barrier too low. A settling of the glass that no run exposed counts as binding, and leaves a solution energy too low. The later rounds of the search lowered the first round's top by over 0.1 eV in 161 of 791 voids. In 5% of hops the motion across the top is chiefly the host's, so the barrier of the guest's own step may differ. In 15 cases, a search twice as hard from another seed moved 90 solution energies by a mean of 0.24 eV (31% of their mean size): 22 down and 14 up by over 0.1 eV, and at worst by 2.0. It moved 88 barriers by a mean of 0.29 eV (22% of their mean size): 22 down and 24 up by over 0.1 eV, and at worst by 2.5. It moved those 15 cases' mean barriers by a mean of 0.16 eV (12% of their mean size). Going from the one k-point to the mesh moved 1309 barriers of voids and vacancies by a mean of 0.05 eV (5% of their mean size), and a 3×3×3 mesh then moved 16 voids' barriers by a mean of 0.02 eV (1% of their mean size). VASP's r²SCAN, on the same structures, differed from 23 barriers by a mean of 0.005 eV (0.5% of their mean size). The test of a top's order left 13 voids' barriers unchanged, 12 of them in metallic glasses. Three more, in trial cells of nitrides, gave no comparison, as the repeat found a lower start. No larger cell was tried.", "the_host": {"cells": "3 periodic cells with no surface, chosen from four or five for a low energy and no strong Bragg peak, though so small a cell can be partly ordered or demixed. Learned potentials quenched them from the melt (NEP89, under 1 GPa, at about 200 and 600 K/ps; PET-MAD-S 1.6 at about 1000 K/ps), with springs to keep hot anions from pairing. The learned PET-MAD-S 1.6 annealed each briefly and kept whichever of 550 or more local disturbances, swaps of unlike atoms among them, lowered it, and r²SCAN relaxed it to about zero stress. Such a glass can still settle further, and a deposited film can be more porous, less pure or crystalline.", "atoms_in_a_cell": {"N": 20, "W": 80}, "in_r²SCAN_without_spin": {"density_g_cm3": 17.42, "one_cell's_rough_bulk_modulus_GPa": 300, "states_at_the_Fermi_level_per_eV_and_atom": 0.53, "mean_Bader_charges_e": {"N": -1.56, "W": 0.39}}}, "over_the_voids": {"solution_energy_eV": {"count": 6, "mean": {"r²SCAN": 0.66, "PBEsol": 0.32, "RPBE": 0.67}, "r²SCAN's_range": [1.78], "r²SCAN's_standard_error": 0.35, "methods'_agreement_beyond_0.05_eV": {"on_each_member's_sign": {"agree": 6, "disagree": 0}, "on_each_pair's_order": {"agree": 12, "disagree": 1, "too_close_to_tell": 2}}}, "barrier_eV": {"count": 6, "mean": {"r²SCAN": 1.86, "PBEsol": 1.88, "RPBE": 1.75}, "r²SCAN's_range": [0.84], "r²SCAN's_standard_error": 0.43, "methods'_agreement_beyond_0.05_eV": {"on_each_member's_sign": {"agree": 6, "disagree": 0}, "on_each_pair's_order": {"agree": 14, "disagree": 0, "too_close_to_tell": 1}}}, "top_over_the_element_eV": {"count": 6, "mean": {"r²SCAN": 2.53, "PBEsol": 2.2, "RPBE": 2.43}, "r²SCAN's_range": [1.23], "r²SCAN's_standard_error": 0.4, "methods'_agreement_beyond_0.05_eV": {"on_each_member's_sign": {"agree": 6, "disagree": 0}, "on_each_pair's_order": {"agree": 15, "disagree": 0}}}}, "voids": [{"cell": 1, "took_the_site_of_a_host_atom": "W", "solution_energy_eV": {"r²SCAN": 0.56, "PBEsol": 0.17, "RPBE": 0.62}, "end_over_start_eV": {"PBEsol": 0.66, "RPBE": 0.62}, "log10_of_the_hop's_rate_per_s": {"100 °C": {"r²SCAN": -35.3, "PBEsol": -35.3, "RPBE": -31.8, "spread": 3.5}, "400 °C": {"r²SCAN": -13.6, "PBEsol": -13.6, "RPBE": -11.6, "spread": 2.0}}, "in_r²SCAN": {"start's_distance_from_the_void_Å": 3.3, "at_the_start": {"neighbours": {"W": {"count": 11, "shortest_Å": 2.54, "mean_Å": 2.75}}, "charge_e": -0.51, "volume_Å³": 14.8, "moment_μB": 0.0}, "host_atoms_displaced_over_1_Å_at_the_start": {"N": 2, "W": 1}, "rise_in_the_cell's_pressure_on_insertion_GPa": 2.21, "estimated_change_at_a_relaxed_volume_eV": {"solution_energy": -0.08, "barrier": -0.15}, "at_the_top": {"neighbours": {"W": {"count": 8, "shortest_Å": 2.35, "mean_Å": 2.54}}, "volume_Å³": 14.2, "moment_μB": 0.0}, "moving_most_across_the_top": "the guest", "at_the_end": {"neighbours": {"N": {"count": 1, "shortest_Å": 2.15, "mean_Å": 2.15}, "W": {"count": 10, "shortest_Å": 2.5, "mean_Å": 2.72}}, "charge_e": -0.34, "volume_Å³": 13.8, "moment_μB": 0.0}, "jump_Å": 4.45, "neighbours_left_behind": 8, "other_atoms_that_moved_over_1_Å": ["W 2.1", "N 2.0", "W 1.5"], "band": [[0.0, 0.0], [0.2, 1.18], [0.9, 2.94], [1.3, 3.26], [1.9, 3.24], [2.0, 3.76], [2.9, 3.62], [3.4, 2.03], [3.6, 1.99], [3.9, 1.17], [4.5, 0.71]], "other_bands'_tops_eV": ["3.77", "4.10 (unfinished)", "4.30 (unfinished)", "4.40 (unfinished)", "4.73 (unfinished)", "4.61 (unfinished)"], "moved_with_spin": false, "rise_in_the_cell's_pressure_from_start_to_top_GPa": 1.57}}, {"cell": 1, "solution_energy_eV": {"r²SCAN": 0.64, "PBEsol": 0.44}, "barrier_eV": {"r²SCAN": 1.75, "PBEsol": 1.84, "RPBE": 1.7}, "top_over_the_element_eV": {"r²SCAN": 2.39, "PBEsol": 2.28, "RPBE": 2.26}, "end_over_start_eV": {"r²SCAN": 1.7, "PBEsol": 1.59, "RPBE": 1.61}, "log10_of_the_hop's_rate_per_s": {"100 °C": {"r²SCAN": -10.8, "PBEsol": -12.0, "RPBE": -10.1, "spread": 1.9}, "400 °C": {"r²SCAN": 0.0, "PBEsol": -0.7, "RPBE": 0.4, "spread": 1.1}}, "in_r²SCAN": {"start's_distance_from_the_void_Å": 2.9, "at_the_start": {"neighbours": {"W": {"count": 7, "shortest_Å": 2.39, "mean_Å": 2.6}}, "charge_e": -0.31, "volume_Å³": 14.1, "moment_μB": 0.0, "atoms_near": "W 2.12 -1.07 -0.25; W -2.01 0.02 1.44; W -1.20 1.93 -1.01; N -0.01 1.00 -2.32; W 1.24 0.10 2.23; N -1.55 -1.45 -1.51; W 0.21 -2.31 -1.44; W -0.28 -2.19 1.63; W 1.81 2.14 0.15; N -1.80 2.27 0.92; N 0.84 2.15 2.00; W -3.14 -0.24 -1.10; W 1.31 -0.11 -3.21; W -2.36 -2.58 0.03; W -1.51 -0.13 -3.18"}, "host_atoms_displaced_over_1_Å_at_the_start": {"W": 1}, "rise_in_the_cell's_pressure_on_insertion_GPa": 3.38, "estimated_change_at_a_relaxed_volume_eV": {"solution_energy": -0.18, "barrier": -0.09}, "at_the_top": {"neighbours": {"W": {"count": 9, "shortest_Å": 2.43, "mean_Å": 2.77}}, "charge_e": -0.65, "volume_Å³": 16.4, "moment_μB": 0.0, "atoms_near": "W 1.97 -0.86 1.14; W -2.22 -0.99 0.16; W 1.67 -1.15 -1.69; W -0.95 1.13 -2.22; W 2.03 1.42 -1.05; N -1.82 1.97 -0.57; W -0.54 -1.22 2.49; W -0.10 -2.91 0.34; N 1.61 2.50 0.64; W 0.51 1.99 2.35; W -0.14 3.16 -0.05; N 0.35 0.03 -3.25; W -2.32 2.24 1.38"}, "moving_most_across_the_top": "the guest", "at_the_end": {"neighbours": {"W": {"count": 9, "shortest_Å": 2.48, "mean_Å": 2.75}}, "charge_e": -0.6, "volume_Å³": 16.0, "moment_μB": 0.0}, "jump_Å": 2.05, "neighbours_left_behind": 2, "other_atoms_that_moved_over_1_Å": ["N 1.7", "W 1.3"], "band": [[0.0, 0.0], [0.1, 0.33], [0.2, 0.9], [0.4, 0.97], [0.8, 1.11], [1.1, 1.53], [1.5, 1.68], [1.8, 1.66], [1.9, 1.6], [2.0, 1.55]], "other_bands'_tops_eV": ["2.52", "2.52", "2.58", "2.59", "2.89 (unfinished)", "3.39 (unfinished)"], "moved_with_spin": false, "rise_in_the_cell's_pressure_from_start_to_top_GPa": 0.75}}, {"cell": 2, "solution_energy_eV": {"r²SCAN": 1.78, "PBEsol": 1.61, "RPBE": 1.81}, "barrier_eV": {"r²SCAN": 1.08, "PBEsol": 1.08, "RPBE": 0.76}, "top_over_the_element_eV": {"r²SCAN": 2.86, "PBEsol": 2.69, "RPBE": 2.56}, "end_over_start_eV": {"r²SCAN": 0.3, "PBEsol": 0.45, "RPBE": 0.08}, "log10_of_the_hop's_rate_per_s": {"100 °C": {"r²SCAN": -1.6, "PBEsol": -1.7, "RPBE": 2.7, "spread": 4.4}, "400 °C": {"r²SCAN": 5.1, "PBEsol": 5.0, "RPBE": 7.5, "spread": 2.5}}, "in_r²SCAN": {"start's_distance_from_the_void_Å": 0.9, "at_the_start": {"neighbours": {"W": {"count": 9, "shortest_Å": 2.34, "mean_Å": 2.66}}, "charge_e": -0.56, "volume_Å³": 14.1, "moment_μB": 0.0, "atoms_near": "W -0.86 -1.51 -1.57; W 1.70 0.03 1.77; W 1.05 2.25 0.12; W -0.27 -2.17 1.45; W -2.12 1.53 -0.43; W 2.32 -0.09 -1.29; N -1.76 1.28 1.61; W 0.16 1.50 -2.35; N 0.61 1.74 2.11; W -2.47 -0.57 1.24; W 1.95 -2.39 -0.06; W -0.82 0.52 3.32"}, "host_atoms_displaced_over_1_Å_at_the_start": {}, "rise_in_the_cell's_pressure_on_insertion_GPa": 3.08, "estimated_change_at_a_relaxed_volume_eV": {"solution_energy": -0.15, "barrier": -0.21}, "at_the_top": {"neighbours": {"W": {"count": 8, "shortest_Å": 2.49, "mean_Å": 2.7}}, "charge_e": -0.5, "volume_Å³": 15.1, "moment_μB": 0.0, "atoms_near": "W 1.57 -1.05 1.64; N -1.89 0.48 1.60; W 1.15 2.05 0.94; W -0.15 0.73 -2.42; W -0.86 -2.09 -1.27; W -2.47 0.60 -0.49; W 2.04 -0.96 -1.31; N 0.64 -0.02 3.01; W -1.33 2.36 1.56; W -2.56 -1.41 1.20; N -2.04 1.47 -2.31; W -0.46 -3.09 1.41"}, "moving_most_across_the_top": "the guest", "at_the_end": {"neighbours": {"W": {"count": 8, "shortest_Å": 2.5, "mean_Å": 2.77}}, "charge_e": -0.56, "volume_Å³": 17.6, "moment_μB": 0.0}, "jump_Å": 2.55, "neighbours_left_behind": 5, "other_atoms_that_moved_over_1_Å": ["W 1.9", "W 1.4", "N 1.2"], "band": [[0.0, 0.0], [0.1, 0.14], [0.9, 1.04], [1.5, 0.91], [1.6, 0.87], [1.8, 0.56], [2.5, 0.43]], "band's_warnings": ["neb_end_point"], "other_bands'_tops_eV": ["1.37", "1.85", "1.31 (unfinished)", "1.62 (unfinished)", "2.43 (unfinished)"], "moved_with_spin": false, "rise_in_the_cell's_pressure_from_start_to_top_GPa": 1.76}}, {"cell": 2, "doubts": ["Some of these results are doubtful; see the notes after them."], "solution_energy_eV": {"r²SCAN": 1.33, "PBEsol": 0.97, "RPBE": 1.04}, "barrier_eV": {"r²SCAN": 1.31, "PBEsol": 1.46, "RPBE": 1.46}, "top_over_the_element_eV": {"PBEsol": 2.43, "RPBE": 2.5}, "end_over_start_eV": {"r²SCAN": 1.3, "PBEsol": 1.48, "RPBE": 1.42}, "log10_of_the_hop's_rate_per_s": {"100 °C": {"r²SCAN": -4.8, "PBEsol": -6.9, "RPBE": -6.8, "spread": 2.1}, "400 °C": {"r²SCAN": 3.3, "PBEsol": 2.2, "RPBE": 2.2, "spread": 1.1}}, "in_r²SCAN": {"start's_distance_from_the_void_Å": 0.8, "at_the_start": {"neighbours": {"W": {"count": 10, "shortest_Å": 2.49, "mean_Å": 2.83}}, "charge_e": -0.35, "volume_Å³": 14.9, "moment_μB": 0.0, "atoms_near": "W -0.13 1.98 -1.52; W 1.78 -0.02 1.86; N 2.55 0.39 0.02; W -0.64 -2.50 -0.39; W -2.32 -0.14 1.30; W 2.12 -1.68 -0.29; N -1.09 1.28 2.15; W -2.12 -0.37 -1.72; N -0.45 -1.58 -2.31; W 0.13 -1.97 2.05; W 2.29 0.45 -2.00; N -2.57 -1.84 -0.30; W -1.12 2.90 0.97; W 2.21 2.39 0.20; W 0.02 0.00 -3.54"}, "host_atoms_displaced_over_1_Å_at_the_start": {"N": 2, "W": 1}, "rise_in_the_cell's_pressure_on_insertion_GPa": 4.07, "estimated_change_at_a_relaxed_volume_eV": {"solution_energy": -0.26, "barrier": -0.06}, "at_the_top": {"neighbours": {"W": {"count": 8, "shortest_Å": 2.38, "mean_Å": 2.66}}, "charge_e": -0.6, "volume_Å³": 15.7, "moment_μB": 0.0, "atoms_near": "W -2.19 0.54 -0.75; W 2.29 0.42 -0.82; W 1.07 1.53 1.68; W -0.23 -2.04 -1.59; W -0.26 -1.66 2.07; W -0.02 2.62 -0.75; W -0.03 0.45 -2.88; N -0.52 -2.90 0.42; N 1.03 -0.18 2.83; W -2.38 -0.10 1.87; W -1.34 2.51 1.78; N 3.36 -0.99 0.25; N -3.06 1.60 0.76; W 2.66 -1.18 2.09"}, "moving_most_across_the_top": "the guest", "at_the_end": {"neighbours": {"W": {"count": 8, "shortest_Å": 2.41, "mean_Å": 2.65}}, "charge_e": -0.66, "volume_Å³": 15.8, "moment_μB": 0.0}, "jump_Å": 2.63, "neighbours_left_behind": 6, "other_atoms_that_moved_over_1_Å": ["W 1.3", "N 1.2", "W 1.1"], "band": [[0.0, 0.0], [0.3, 0.42], [0.7, 0.67], [1.1, 0.47], [1.1, 0.52], [1.1, 0.46], [1.3, 0.71], [1.6, 0.95], [2.0, 1.14], [2.5, 1.42], [2.6, 1.37]], "other_bands'_tops_eV": ["2.24 (unfinished)", "2.31 (unfinished)", "2.68 (unfinished)"], "moved_with_spin": false, "rise_in_the_cell's_pressure_from_start_to_top_GPa": 0.45}, "notes_on_the_results": {"doubts": ["The end lies under 0.05 eV below the top, on the band or in the single points, so the guest may fall straight back."]}}, {"cell": 3, "doubts": ["Some of these results are doubtful; see the notes after them."], "solution_energy_eV": {"r²SCAN": 0.4, "PBEsol": 0.05, "RPBE": 0.58}, "barrier_eV": {"r²SCAN": 0.84, "PBEsol": 0.69, "RPBE": 0.77}, "top_over_the_element_eV": {"r²SCAN": 1.23, "PBEsol": 0.74, "RPBE": 1.35}, "end_over_start_eV": {"r²SCAN": 0.21, "PBEsol": 0.38, "RPBE": 0.12}, "log10_of_the_hop's_rate_per_s": {"100 °C": {"r²SCAN": 1.6, "PBEsol": 3.6, "RPBE": 2.4, "spread": 2.0}, "400 °C": {"r²SCAN": 6.9, "PBEsol": 8.0, "RPBE": 7.4, "spread": 1.1}}, "host_settled_in_another_run_by_eV": {"r²SCAN": 0.29}, "in_r²SCAN": {"start's_distance_from_the_void_Å": 0.3, "at_the_start": {"neighbours": {"N": {"count": 1, "shortest_Å": 1.98, "mean_Å": 1.98}, "W": {"count": 8, "shortest_Å": 2.65, "mean_Å": 2.84}}, "charge_e": 0.24, "volume_Å³": 13.6, "moment_μB": 0.0}, "host_atoms_displaced_over_1_Å_at_the_start": {"N": 1, "W": 3}, "rise_in_the_cell's_pressure_on_insertion_GPa": 1.54, "estimated_change_at_a_relaxed_volume_eV": {"solution_energy": -0.04, "barrier": 0.02}, "at_the_top": {"neighbours": {"N": {"count": 2, "shortest_Å": 2.08, "mean_Å": 2.2}, "W": {"count": 7, "shortest_Å": 2.52, "mean_Å": 2.75}}, "charge_e": 0.16, "volume_Å³": 13.5, "moment_μB": 0.0, "atoms_near": "N -0.47 2.03 0.09; N 1.22 0.61 -1.89; N -0.58 0.46 2.36; W -1.88 -0.97 -1.37; W 2.56 0.27 -0.24; W -1.93 -1.03 1.50; W 0.77 -2.56 0.25; W 1.01 -0.74 2.46; N -2.28 0.95 -1.41; W 0.99 -1.35 -2.36; W 0.95 2.58 -1.45; W -1.69 2.10 1.85; N 0.00 -3.19 -1.56"}, "moving_most_across_the_top": "N, 4.3 Å from the guest", "at_the_end": {"neighbours": {"W": {"count": 8, "shortest_Å": 2.36, "mean_Å": 2.62}}, "charge_e": -0.66, "volume_Å³": 16.3, "moment_μB": 0.0}, "jump_Å": 2.48, "neighbours_left_behind": 5, "other_atoms_that_moved_over_1_Å": ["W 1.1", "W 1.0"], "band": [[0.0, 0.0], [0.2, 0.21], [0.2], [0.2, 0.51], [0.2, 0.39], [0.3, 0.23], [0.5, 0.5], [1.1, 0.5], [2.0, 0.28], [2.5, 0.16], [2.5, 0.29]], "band's_warnings": ["neb_end_point"], "other_bands'_tops_eV": ["1.04", "1.10", "1.26 (unfinished)", "1.32 (unfinished)", "2.55 (unfinished)"], "moved_with_spin": false, "rise_in_the_cell's_pressure_from_start_to_top_GPa": -0.53}, "notes_on_the_results": {"doubts": ["The motion across the top is chiefly that of other atoms, so the barrier of the hopping atom's own step may differ."]}}, {"cell": 3, "solution_energy_eV": {"PBEsol": -1.31}, "barrier_eV": {"RPBE": 2.51}, "top_over_the_element_eV": {"PBEsol": 1.32, "RPBE": 1.95}, "end_over_start_eV": {"PBEsol": 0.54, "RPBE": 0.51}, "log10_of_the_hop's_rate_per_s": {"100 °C": {"r²SCAN": -22.7, "PBEsol": -22.8, "RPBE": -20.9, "spread": 1.9}, "400 °C": {"r²SCAN": -6.6, "PBEsol": -6.6, "RPBE": -5.6, "spread": 1.0}}, "in_r²SCAN": {"start's_distance_from_the_void_Å": 0.7, "at_the_start": {"neighbours": {"W": {"count": 11, "shortest_Å": 2.53, "mean_Å": 2.79}}, "charge_e": -0.59, "volume_Å³": 15.3, "moment_μB": 0.0, "atoms_near": "W 1.27 -2.12 0.52; W -2.19 -1.38 0.36; W 1.46 1.82 -1.21; W -1.07 2.43 -0.18; W -1.10 0.75 -2.39; W 0.84 1.97 1.72; W 2.81 0.16 0.40; W 1.33 -1.00 -2.37; W -1.94 0.82 2.03; W -0.80 -2.27 -1.68; W 1.33 -0.48 2.89; W -1.09 -1.87 2.74; N -0.66 -0.07 3.49; W -3.36 0.87 -0.83"}, "host_atoms_displaced_over_1_Å_at_the_start": {"N": 2}, "rise_in_the_cell's_pressure_on_insertion_GPa": 0.74, "estimated_change_at_a_relaxed_volume_eV": {"solution_energy": -0.01, "barrier": -0.03}, "at_the_top": {"neighbours": {"W": {"count": 9, "shortest_Å": 2.43, "mean_Å": 2.65}}, "charge_e": -0.79, "volume_Å³": 15.5, "moment_μB": 0.0}, "moving_most_across_the_top": "W, 2.4 Å from the guest", "at_the_end": {"neighbours": {"W": {"count": 9, "shortest_Å": 2.6, "mean_Å": 2.68}}, "charge_e": -0.51, "volume_Å³": 15.2, "moment_μB": 0.0}, "jump_Å": 2.65, "neighbours_left_behind": 7, "other_atoms_that_moved_over_1_Å": ["W 2.6"], "band": [[0.0, 0.0], [0.4, 0.47], [0.7, 1.2], [1.2, 1.65], [2.0, 2.2], [2.7, 2.23], [2.9, 2.39], [2.9, 2.66], [2.9, 1.9], [2.8, 1.28], [2.6, 0.38]], "other_bands'_tops_eV": ["3.24", "2.26 (to no well)", "3.24 (unfinished)", "3.24 (unfinished)", "4.05 (unfinished)"], "moved_with_spin": false, "rise_in_the_cell's_pressure_from_start_to_top_GPa": 0.94}}], "run_times": ["a search for paths on the learned potential PET-MAD-S 1.6 (101 atoms): 2,695 s on 16 vCPUs (Intel Xeon).", "r²SCAN relaxations and elastic bands in our DFT code, for a guest in a void, 17 runs (101 atoms): 36 to 136 s each on one H100.", "searches for saddles and their ends with a learned potential, and not DFT, 8 runs (101 atoms): 58 to 115 s each on one shared H100.", "a search for paths on the learned potential PET-MAD-S 1.6, 2 runs (101 atoms): 1,857 to 2,510 s each on 4 vCPUs (AMD EPYC).", "searches for lower electronic states, and single points in r²SCAN, PBEsol and RPBE, in our DFT code, 7 runs (100 to 101 atoms): 47 to 120 s each on one H100.", "r²SCAN relaxation of an element's crystal in our DFT code (2 atoms): 7 s on 8 vCPUs (AMD EPYC).", "PBEsol relaxation of an element's crystal in our DFT code (2 atoms): 6 s on 8 vCPUs (AMD EPYC).", "RPBE relaxation of an element's crystal in our DFT code (2 atoms): 7 s on 8 vCPUs (AMD EPYC).", "searches for lower electronic states, and single points in r²SCAN, PBEsol and RPBE, in our DFT code, 3 runs (100 atoms): 28 to 32 s each on one H200."]}